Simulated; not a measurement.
{"formula": "K2NaZnF6", "space_group": "Fm-3m", "property": "band gap", "method": {"name": "HSE06, without phonons or spin–orbit coupling", "program": "dft", "known_error": "We have no test on such magnets, and in our tests on 44 magnetic insulators of 3d metals HSE06 missed the measured gap by 0.7 eV on average."}, "notes": ["The least direct gap is taken within one spin.", "The remaining notes are on the crystal's structure and ground state.", "Without a U, r²SCAN can turn an insulating oxide or halide with moments into a metal.", "r²SCAN can give a metal moments that are too large, or that the real one lacks, and can choose the wrong order."], "caution": "The crystal's structure or ground state is in some doubt; see the notes after the results.", "structure": {"cell": {"a": 8.25}, "sites": [["K", "8c", 0.25, 0.25, 0.25], ["Na", "4a", 0, 0, 0], ["Zn", "4b", 0.5, 0.5, 0.5], ["F", "24e", 0.2663, 0, 0]], "relaxed_in": "r²SCAN", "starting_structure": "a calculated one from the Open Quantum Materials Database"}, "values": {"band_gap_eV": 0.68, "gap_type": "indirect", "valence_top_at": "Γ", "conduction_bottom_at": "W", "least_direct_gap_eV": 0.76, "least_direct_gap_at": "W", "sizes_of_the_largest_moments_within_atomic_spheres_μB": {"Zn": 0.31, "F": 0.17}}, "ground_state": {"method": "r²SCAN", "program": "dft", "energy_above_hull_meV_per_atom": 0, "band_gap_eV": 0.0, "magnetic_order": "ferromagnetic"}, "notes_on_the_results": {"notes": ["Both edges belong to the minority spin.", "The structure was relaxed as a metal's, since r²SCAN leaves it no gap.", "The remaining notes are on the crystal's structure and ground state.", "The crystal's relaxation began in space group I4/m with 10 atoms in the primitive cell, and ended within 0.03 Å of the higher symmetry of space group Fm-3m.", "The Zn ions lie on a symmetry axis and, by a rough count from the net moment, may have their d level partly filled. Uniform strains that split it led to no clearly lower state, but no run started from a Jahn–Teller distortion that alternates from ion to ion. So r²SCAN could have missed a gap that needs such a distortion, or an order of the orbitals or charges."]}, "run_times": {"this_property": ["HSE06 single point with band energies, 2 runs (10 atoms, 5×5×5 k-mesh, spin-polarised): 35 s (bands at 4 k-points) and 47 s (bands at 8 k-points) on 16 vCPUs (Intel Xeon)."]}}